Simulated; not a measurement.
{"formula": "Ti3V3Au2", "space_group": "Pmm2", "property": "magnetic moments under pressure", "method": {"name": "r²SCAN, from cells of slightly less and more volume with the shape and atoms relaxed, at 0 K", "program": "dft", "known_error": "In our tests of r²SCAN on three strongly magnetic metals, the net moment's fall with pressure was within 12% of the measured one in two of them, but three times too small in YFe₂, and in 29 crystals whose d ln m/d ln V was 1 or more, another meta-GGA found no magnetic order in half, and typically differed by a factor of two in the rest."}, "notes": ["The values leave out spin–orbit coupling.", "The remaining notes are on the crystal's structure and ground state.", "r²SCAN can give a metal moments that are too large, or that the real one lacks, and can choose the wrong order.", "r²SCAN's large moments on V made several metals' volumes over 5% too large in our tests."], "caution": "The crystal's structure or ground state is in some doubt; see the notes after the results.", "structure": {"cell": {"a": 4.985, "b": 5.001, "c": 4.987}, "sites": [["Ti", "1a", 0, 0, 0], ["Ti", "2h", 0.5, 0.2492, 0.2608], ["V", "1a", 0, 0, 0.4992], ["V", "2f", 0.2494, 0.5, 0.7463], ["Au", "1b", 0, 0.5, 0.2493], ["Au", "1c", 0.5, 0, 0.7585]], "relaxed_in": "r²SCAN", "starting_structure": "a calculated one from the Open Quantum Materials Database"}, "values": {"log_moment_slope_with_log_volume": 3.76, "hydrostatic_bulk_modulus_GPa": 144}, "ground_state": {"method": "r²SCAN", "program": "dft", "energy_above_hull_meV_per_atom": 6, "magnetic_order": "ferrimagnetic", "kind_of_order_is_decided_in_this_method": false}, "notes_on_the_results": {"notes": ["With 2% less and more volume (steps of 0.02 in ln V), and the shape and atoms relaxed, in the same magnetic order, the pressure changes by +3.04 and −2.71 GPa, which is a bulk modulus of 144 GPa. Each 1% of volume changes a by 0.30%, b by 0.35% and c by 0.36%.", "The integral of the spin density's size, which is 0.72 μB per atom, changes by −7.49% when squeezed and by +7.57% when stretched, so d ln m/d ln V is 3.76. The net moment changes by −0.152 and +0.193 μB per formula unit.", "The remaining notes are on the crystal's structure and ground state.", "The magnetic order is undecided, since most of the net moment is that of V spins, alone or in chains or layers, on which the other spins' couplings largely cancel, and no order was obtained that differs only in that these alternate."]}, "run_times": {"this_property": ["r²SCAN relaxation in a fixed cell, 9 runs (8 atoms, 686 k-points, spin-polarised): from 87 s (3 steps) to 3.0 min (4 steps) on 16 vCPUs (Intel Xeon), summing to 20 min."]}}